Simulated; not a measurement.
{"formula": "RbLaSe2", "space_group": "R-3m", "property": "spin–orbit splittings at the band edges", "method": {"name": "r²SCAN with spin–orbit coupling", "program": "dft", "known_error": "In our tests on 11 semiconductors with no atom heavier than tellurium, r²SCAN's split-off energies were typically 5% under the measured ones (in Carrier and Wei, arXiv:cond-mat/0403409), while its gaps are usually too narrow, and its spin splittings have had only one test against measurement (Sakano et al., arXiv:1205.3005)."}, "notes": ["The bands, and so the gap, were made self-consistent with spin–orbit coupling, with no atom moved.", "The crystal has an inversion, which with time reversal keeps every level twofold, so no band's spins are split.", "Coordinates of k are in the reciprocal axes of the conventional cell.", "The remaining notes are on the crystal's structure and ground state.", "The gap in r²SCAN+rVV10 is typically 20 to 30% too narrow, by our tests."], "values": {"r²SCAN_gap_without_the_coupling_eV": 2.63, "r²SCAN_gap_with_the_coupling_eV": 2.5, "valence_top_at": "Γ", "conduction_bottom_at": "zone-boundary point k = (0, 0.5, 1)", "valence_split_off_energy_eV": 0.37, "valence_spin_splitting_meV": 0, "valence_spin_splitting_coefficient_α_eV_Å": 0, "conduction_spin_splitting_meV": 0, "conduction_spin_splitting_coefficient_α_eV_Å": 0}, "structure": {"cell": {"a": 4.44, "c": 23.639}, "sites": [["Rb", "3a", 0, 0, 0], ["La", "3b", 0, 0, 0.5], ["Se", "6c", 0, 0, 0.235]], "relaxed_in": "r²SCAN+rVV10", "starting_structure": "a measured one from the Crystallography Open Database"}, "ground_state": {"method": "r²SCAN+rVV10", "program": "dft", "energy_above_hull_meV_per_atom": 0, "magnetic_order": "none"}, "notes_on_the_results": {"notes": ["Without the coupling, the valence edge at Γ has three levels within 198 meV. With it, the second pair of levels there lies 124 meV lower than the first, and the third 474 meV lower. That fits one threefold level which the crystal field has split, with a split-off energy of 375 meV, though the levels' orbitals weren't examined.", "Without the coupling, the conduction edge isn't a threefold level that lies clear of the other bands, so it gets no split-off energy."]}, "run_times": {"this_property": ["r²SCAN single point, 2 runs (4 atoms): 6 s (75 k-points) and 9 s (338 k-points) on 4 vCPUs (AMD EPYC).", "r²SCAN single point with band energies, 2 runs (4 atoms, 75 k-points): 5 s (bands at 8 k-points) and 11 s (bands at 51 k-points) on 4 vCPUs (AMD EPYC).", "r²SCAN+SOC single point with band energies (4 atoms, 75 k-points, with a search for the band edges over many further k-points): 9 s on 16 vCPUs (AMD EPYC).", "Together these used 4.5 vCPU-minutes."]}}